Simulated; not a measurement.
{"formula": "LaOF", "space_group": "R-3m", "property": "Seebeck coefficient against doping and temperature", "of": {"carriers": "electrons"}, "method": {"name": "Boltzmann equation at a constant relaxation time, on HSE06's bands with spin–orbit coupling, as our own script fitted them to its levels and r²SCAN's", "program": "The DFT code and BoltzTraP2 26.3.1", "known_error": "In our only tests with gaps over 1 eV in r²SCAN, on three oxides and TiCoSb, whose gaps reach 2.2 eV, it fell short of all 14 measured coefficients, typically by a third."}, "notes": ["BoltzTraP2 interpolated the bands from 110 k-points that symmetry leaves distinct, and misses further points near the edges by about 1 meV.", "Each mass is that of one parabolic band with as many electrons and the same conductivity or Seebeck coefficient.", "While one sign of carrier conducts, the coefficient depends on how the relaxation time changes with energy, and not on its length. The second set of values has scattering in proportion to the density of states, which in doped crystals missed measurements by more, nearly always falling short, and sometimes had the wrong sign.", "The highest power factor is sought among the dopings of 10¹⁷ to 10²¹ per cm³ that give the coefficient the carriers' own sign, and leave the Fermi level within 0.5 eV of the gap.", "Doping only moves the Fermi level in the static crystal's bands, which is crude at 10²¹ per cm³. Phonon drag and polarons are left out, and whether the crystal can be so doped or so heated isn't calculated.", "The remaining notes are on the crystal's structure and ground state.", "The gap in r²SCAN is typically 20 to 30% too narrow, by our tests."], "caution": "Some of these results are doubtful; see the notes after them.", "values": {"net_doping_per_cm3": [1e+18, 1e+19, 1e+20, 1e+21], "seebeck_coefficient_microvolt_per_K": {"300 K": [-654, -456, -258, -73], "600 K": [-713, -514, -316, -121], "900 K": [-746, -547, -349, -152]}, "seebeck_coefficient_with_scattering_by_density_of_states_microvolt_per_K": {"300 K": [-646, -447, -250, -64], "600 K": [-700, -501, -302, -104], "900 K": [-727, -528, -329, -128]}, "seebeck_coefficient_by_axis_microvolt_per_K": {"a": {"300 K": [-654, -456, -258, -73], "600 K": [-713, -514, -316, -121], "900 K": [-745, -547, -348, -151]}, "c": {"300 K": [-652, -453, -255, -86], "600 K": [-811, -616, -425, -291], "900 K": [-993, -796, -599, -410]}}, "conductivity_over_relaxation_time_1e18_per_ohm_m_s": {"300 K": [0.021, 0.21, 2.1, 19], "600 K": [0.019, 0.19, 1.9, 18], "900 K": [0.017, 0.17, 1.7, 16]}, "conductivity_over_relaxation_time_by_axis_1e18_per_ohm_m_s": {"a": {"300 K": [0.031, 0.31, 3.1, 29], "600 K": [0.029, 0.29, 2.9, 27], "900 K": [0.026, 0.26, 2.6, 24]}, "c": {"300 K": [3.3e-05, 0.00033, 0.0033, 0.029], "600 K": [3.8e-05, 0.00038, 0.0039, 0.047], "900 K": [8.1e-05, 0.00082, 0.0084, 0.11]}}, "fermi_level_above_the_conduction_band_bottom_eV": {"300 K": [-0.15, -0.08, -0.02, 0.09], "600 K": [-0.33, -0.21, -0.09, 0.08], "900 K": [-0.53, -0.35, -0.17, 0.05]}, "conductivity_mass_in_electron_masses": {"300 K": [1.3, 1.3, 1.4, 1.5], "600 K": [1.5, 1.5, 1.5, 1.6], "900 K": [1.6, 1.6, 1.6, 1.8]}, "seebeck_mass_in_electron_masses": {"300 K": [3.5, 3.5, 3.4, 2.5], "600 K": [2.7, 2.7, 2.7, 2.3], "900 K": [2.3, 2.3, 2.3, 2.1]}, "highest_power_factor_over_relaxation_time_1e10_W_per_m_K2_s": {"300 K": 17, "600 K": 30, "900 K": 38}, "doping_at_that_power_factor_per_cm3": {"300 K": 3e+20, "600 K": 5e+20, "900 K": 7e+20}, "seebeck_coefficient_at_that_power_factor_microvolt_per_K": {"300 K": -170, "600 K": -175, "900 K": -181}, "gap_of_these_bands_eV": 5.85}, "structure": {"cell": {"a": 4.049, "c": 20.224}, "sites": [["La", "6c", 0, 0, 0.2419], ["O", "6c", 0, 0, 0.1228], ["F", "6c", 0, 0, 0.3706]], "relaxed_in": "r²SCAN", "starting_structure": "a calculated one from the Materials Project"}, "ground_state": {"method": "r²SCAN", "program": "dft", "energy_above_hull_meV_per_atom": 0, "magnetic_order": "none"}, "notes_on_the_results": {"notes": ["The bands are r²SCAN's, corrected by a fit to HSE06's own levels at 58 k-points. Near the edges the fit misses a point that is left out of it by about 5 meV, on average.", "The bands have a gap of 5.85 eV, against a gap of 4.68 eV in r²SCAN with spin–orbit coupling. HSE06 places f bands only roughly, so these results would be unreliable if the narrow f bands of La lay near a band edge, which this calculation doesn't tell.", "Within 0.3 eV of their bottom, the conduction bands have minima at a point near k = (0.33, 0.33, 0) (2 valleys). Here k is in the reciprocal axes of the conventional cell. Valleys with a barrier of under 15 meV between them count as one.", "The values without an axis are for grains of all orientations side by side. It can conduct under 5% as well along c as it does at best, so the coefficient there is of little use."]}, "run_times": {"this_property": ["r²SCAN+SOC single point with band energies, 2 runs (6 atoms, 108 k-points): 7 s (bands at 58 k-points) and 7 s (bands at 72 k-points) on 16 vCPUs (AMD EPYC).", "r²SCAN+SOC single point with band energies, 2 runs (6 atoms, 108 k-points): 9 s (bands at 4 k-points) and 10 s (bands at 10 k-points) on 4 vCPUs (AMD EPYC).", "Gaussian-process model of a hybrid's correction to the bands, 3 runs: 1 to 2 s each on 4 vCPUs (AMD EPYC), summing to 4 s.", "HSE06+SOC single point with band energies, 2 runs (6 atoms, 64 k-points, light settings): 42 s (bands at 20 k-points) and 44 s (bands at 28 k-points) on 16 vCPUs (AMD EPYC).", "BoltzTraP2, band interpolation and Boltzmann transport (6 atoms, 6 bands, 110 irreducible k-points): 5 s on 4 vCPUs (AMD EPYC).", "BoltzTraP2, band interpolation and search for valleys (6 atoms, 6 bands, 110 irreducible k-points): 2 s on 4 vCPUs (AMD EPYC).", "Together these used 29 vCPU-minutes."]}}